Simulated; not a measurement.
{"formula": "Sc2CoSn2", "space_group": "I4_1/amd", "property": "electric field gradients and quadrupole couplings", "method": {"name": "r²SCAN", "program": "dft", "known_error": "In our tests on 74 crystals, none a known magnet or with a U, 83 quadrupole couplings lay typically 10% from the measured ones, but small ones can be far off, and in four salts with nearly degenerate d orbitals Fe's Mössbauer splittings were mostly 1.6 to 3 times too large."}, "notes": ["The gradients are for atoms at rest. Vzz is the tensor's principal value of largest size. A coupling is the size of eQVzz/h, for the isotope's tabulated quadrupole moment Q (Stone, IAEA, INDC(NDS)-0833, 2021).", "Spin–orbit coupling is left out, which can move the gradients at and beside Sn. In our tests it moved some heavy elements' by next to nothing, and Bi's in Bi₂Se₃ by over half.", "The gradients are those of the magnetic state, whose order, uneven filling of the orbitals or slight distortion can give a site a gradient or an asymmetry that the structure's symmetry forbids. Where it makes a site's atoms differ, the largest is given. An NQR line leaves out the hyperfine field of that order, which would split it.", "The remaining notes are on the crystal's structure and ground state.", "r²SCAN puts the magnetic metals Cr, Fe and Co too low in energy beside many of their compounds, so one that has been made can seem unstable, most of all where that element is among its competing phases.", "r²SCAN can give a metal moments that are too large, or that the real one lacks, and can choose the wrong order."], "caution": "Some of these results are doubtful; see the notes after them.", "structure": {"origin_choice": 2, "cell": {"a": 4.393, "c": 20.979}, "sites": [["Sc", "8e", 0, 0.25, 0.0569], ["Co", "4a", 0, 0.75, 0.125], ["Sn", "8e", 0, 0.25, 0.196]], "relaxed_in": "r²SCAN", "starting_structure": "a calculated one from the Alexandria database"}, "values": {"sites": {"Sc": {"Vzz_1e21_V_per_m2": 3.26, "asymmetry": 0.81, "Vzz_axis": "at right angles to c", "isotope": "45Sc", "quadrupole_coupling_size_MHz": 17.4, "highest_NQR_line_MHz": 3.46}, "Co": {"Vzz_1e21_V_per_m2": 3.52, "asymmetry": 0.0, "isotope": "59Co", "quadrupole_coupling_size_MHz": 35.8, "highest_NQR_line_MHz": 7.66}, "Sn": {"Vzz_1e21_V_per_m2": -15.1, "asymmetry": 0.33}}}, "ground_state": {"method": "r²SCAN", "program": "dft", "energy_above_hull_meV_per_atom": 69, "magnetic_order": "ferromagnetic"}, "notes_on_the_results": {"notes": ["At Co and Sn, a coarser mesh of k-points may change the gradient by up to a quarter, or by 0.04 × 10²¹ V/m² where it is small.", "Where the asymmetry is near 1, Vzz's sign and axis say little.", "The remaining notes are on the crystal's structure and ground state.", "Another structure of this formula, one built by analogy with a form of Sc₂CoSi₂, in space group C2/m, lies 10 meV per atom below the crystal."]}, "run_times": {"this_property": ["r²SCAN single point with electric field gradients, 2 runs (10 atoms, spin-polarised): 23 s (1,125 k-points) and 92 s (2,048 k-points) on 16 vCPUs."]}}